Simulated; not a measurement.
{"formula": "NaEuCu2F8", "space_group": "I422", "property": "refractive index and optical absorption", "method": {"name": "r²SCAN by independent particles, moved to HSE06's gap, without excitons, local fields, phonons or spin–orbit coupling", "program": "dft", "known_error": "We have no test on magnets, and in our tests on 54 other crystals with direct gaps over 1.2 eV, it missed the refractive index measured below the gap by 3% on average."}, "notes": ["Spin–orbit coupling, which is left out, splits a partly filled f shell, and may change the gap and this spectrum markedly.", "The onsets share the error of HSE06's gap. In our tests on 44 magnetic insulators of 3d metals, HSE06 missed the measured gap, mostly an edge of absorption, by 0.7 eV on average, and was usually too wide.", "Coordinates of k are in the reciprocal axes of the conventional cell.", "The remaining notes are on the crystal's structure and ground state.", "r²SCAN puts Eu's filled 4f levels too high, which narrows the gap of a compound of divalent Eu or closes it, and its volume can be 5% too small. It also binds trivalent Eu too weakly, by about 0.6 eV for each Eu atom beyond its usual error, in our test against measurement.", "Beside the open 4f shell of trivalent Ce, Eu or Yb, the gap in r²SCAN usually opens at the 4f levels, and was 4 to 8 times too narrow in our tests on five oxides.", "r²SCAN can choose the wrong magnetic order, or give one to a crystal that really has none."], "caution": "Some of these results are doubtful; see the notes after them.", "structure": {"cell": {"a": 5.397, "c": 10.355}, "sites": [["Na", "2a", 0, 0, 0], ["Eu", "2b", 0, 0, 0.5], ["Cu", "4d", 0, 0.5, 0.25], ["F", "16k", 0.1728, 0.3157, 0.6236]], "relaxed_in": "r²SCAN", "starting_structure": "a calculated one from the Materials Project"}, "values": {"refractive_index_at_long_wavelengths": 1.54, "electronic_permittivity": 2.37, "refractive_index_at_589_nm": 1.56, "refractive_index_at_589_nm_by_polarisation": {"across c": 1.54, "along c": 1.59}, "birefringence_at_long_wavelengths": 0.039, "birefringence_at_589_nm": 0.045, "abbe_number": 32, "onset_of_direct_absorption_at_1_per_μm_eV": 4.13, "onset_above_band_gap_eV": 0.04, "onset_of_direct_absorption_at_10_per_μm_eV": 4.14, "direct_absorption_at_589_nm_per_μm": 0, "efficiency_of_an_ideal_solar_cell_0.5_μm_thick_by_direct_absorption_percent": 0.0}, "ground_state": {"method": "r²SCAN", "program": "dft", "energy_above_hull_meV_per_atom": 0, "magnetic_order": "ferromagnetic"}, "notes_on_the_results": {"notes": ["Every transition is moved up by 3.35 eV, which makes the least direct gap 4.13 eV, as in HSE06. The band gap in HSE06 is 4.10 eV, and without phonons nothing is absorbed between the two.", "The transition across r²SCAN's least direct gap, at a point near k = (0, 0, 0.72), is weak: its Kane energy 2|p|²/m is 0.04 eV, as a mean over polarisations (0.06 across c and 0.00 along c). No transition at that point up to 3.0 eV higher has a mean Kane energy of 1 eV. But absorption is strong just above that gap, so the transition across the least direct gap doesn't describe the edge.", "Up to 11 eV, the mean ε₂, smoothed by 0.1 eV, has peaks of 1.9 at 4.2 eV, 0.96 at 8.2 eV, 1.2 at 8.7 eV and 1.2 at 9.6 eV.", "The shift exceeds the gap that it corrects, so the strength of the absorption near the edge is uncertain. Where that absorption is strong, the index is uncertain too, even at long wavelengths. In a magnet one shift for all transitions is crude, and those within an ion's own shell, which colour many such crystals, are missing. r²SCAN misplaces the f levels of Eu, so the transitions from or to them are unreliable.", "The remaining notes are on the crystal's structure and ground state.", "Its Eu has a moment of about 6 μB, which marks it as trivalent, or nearly so. The real trivalent ion has no moment in its ground state, since its orbital moment, which is left out here, cancels its spin. r²SCAN also puts its one empty majority-spin 4f level at or just above the Fermi level, which closes any real gap or makes it far too narrow."]}, "run_times": {"this_property": ["HSE06 single point with band energies (12 atoms, 75 k-points, bands at 7 k-points, spin-polarised): 29 s on 16 vCPUs (AMD EPYC).", "r²SCAN single point with independent-particle optics (12 atoms, 256 k-points, 111 bands, k·p interpolation between the k-points, spin-polarised): 2.5 min on 4 vCPUs (Intel Xeon).", "r²SCAN single point with independent-particle optics (12 atoms, 256 k-points, 1 k-point for the optics, 28 empty bands, spin-polarised): 2.4 min on 4 vCPUs (Intel Xeon).", "Together these used 27 vCPU-minutes."]}}